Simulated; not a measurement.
{"formula": "Na2NpPuN4", "space_group": "P2/m", "property": "band gap", "method": {"name": "HSE06, without phonons or spin–orbit coupling", "program": "dft", "known_error": "We have no test on such magnets, and in our tests on four magnetic dioxides of actinides HSE06 missed the measured gap by 0.3 eV on average."}, "notes": ["The least direct gap is taken within one spin.", "HSE06 with spin–orbit coupling isn't set up here for magnets.", "Coordinates of k are in the reciprocal axes of the conventional cell.", "The remaining notes are on the crystal's structure and ground state.", "A partly filled 5f shell has several states in r²SCAN, and a calculation can end in one that is up to 0.1 eV per atom above the lowest, with another gap and another ranking of the magnetic orders.", "The ground state's moments on neptunium and plutonium are the spins alone, without the orbital moments that spin–orbit coupling brings. The real moments on neptunium and plutonium, and their order, may be quite different, or they may vanish.", "r²SCAN puts the filled 5f levels of neptunium and plutonium too high and the empty ones too low, so the real gap may be much wider than r²SCAN's.", "The ground state's two gaps alone don't show whether spin–orbit coupling has inverted the bands.", "r²SCAN can choose the wrong magnetic order, or give one to a crystal that really has none."], "caution": "The crystal's structure or ground state is in some doubt; see the notes after the results.", "values": {"band_gap_eV": 1.28, "gap_type": "indirect", "valence_top_at": "zone-boundary point k = (0, 0.5, 0)", "conduction_bottom_at": "zone-boundary point k = (0.5, 0.5, 0)", "least_direct_gap_eV": 1.39, "least_direct_gap_at": "zone-boundary point k = (0, 0.5, 0)", "band_gap_with_spin_orbit_eV": null}, "structure": {"cell": {"a": 5.941, "b": 3.504, "c": 6.008, "beta": 109.49}, "sites": [["Na", "1a", 0, 0, 0], ["Na", "1f", 0, 0.5, 0.5], ["Np", "1e", 0.5, 0.5, 0], ["Pu", "1g", 0.5, 0, 0.5], ["N", "2m", 0.3131, 0, 0.7834], ["N", "2n", 0.3184, 0.5, 0.251]], "relaxed_in": "r²SCAN", "starting_structure": "a calculated one from the Alexandria database"}, "ground_state": {"method": "r²SCAN", "program": "dft", "energy_above_hull_meV_per_atom": 0, "band_gap_eV": 0.43, "band_gap_with_spin_orbit_eV": 0.21, "magnetic_order": "ferromagnetic", "kind_of_order_is_decided_in_this_method": false}, "notes_on_the_results": {"notes": ["Both edges belong to the majority spin.", "Spin–orbit coupling, which is left out, splits the 5f bands of neptunium and plutonium, and may change this gap markedly.", "The remaining notes are on the crystal's structure and ground state.", "The magnetic order is undecided, since the lowest states are too close to rank with confidence."]}, "run_times": {"this_property": ["HSE06 single point with band energies, 2 runs (8 atoms, 54 k-points, bands at 9 k-points, spin-polarised): 9.2 to 9.8 min each on 16 vCPUs (AMD EPYC).", "PBEsol+U single point, 2 runs (8 atoms, 24 k-points, spin-polarised): 10 to 46 s each on 4 vCPUs (AMD EPYC).", "PBEsol+U search for the lowest filling of the orbitals (8 atoms, 24 k-points, spin-polarised, light settings): 60 s on 4 vCPUs (AMD EPYC).", "Together these used 5.2 vCPU-hours."]}}